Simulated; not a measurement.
{"formula": "Cs2PtBr2F4", "space_group": "I4/mmm", "property": "orbital make-up of the electronic states", "method": {"name": "r²SCAN+rVV10, with Löwdin's projections of the states", "program": "our DFT code", "known_error": "In our tests on 61 crystals, our DFT code and VASP agreed within 0.05 eV on a centre and 1 point on a share nine times in ten, but another choice of orbitals often changes a share by 10 to 60% of itself, and typically moves a centre by 0.1 eV, or by 0.3 for an early metal's d and 0.7 for a metal's p."}, "notes": ["Our DFT code projects the states on free atoms' orbitals, made orthogonal by Löwdin's method, and our own script averages over energy, so counts and shares are approximate.", "A shell's centre is the mean energy of the middle 80% of its filled states, over all its element's atoms, and its marks are the means around their 10% and 90% points. Its count includes its share of the bonds, so a formally empty shell has one too.", "What a shell has below the lowest energy that is counted, as in the 2s bands of N, O and F, is left out, so its count can be short.", "Energies are from the valence-band top, and states are counted down to −12 eV, or −17 for Cs 5p. A shell may have gaps between its marks, so its centre is a mean and needn't be a level. Weight in a distant band can pull a mark far out, and the centre too.", "The shares of the highest filled and the lowest empty state are means over any states that are degenerate with them. Those within 0.3 eV can differ, since a flatter band nearby can outweigh that state.", "The rest of the states lies in shells that aren't named, such as most elements' outer s, or in no orbital, as between the atoms. Most metals' empty p shells aren't projected on, so their neighbours' counts and shares take in part of that weight.", "The empty d shell of Cs isn't projected on, so the other atoms' shares take in part of that weight.", "These states are calculated without spin–orbit coupling, which would split Br 4p, Cs 5p and Pt 5d.", "The remaining notes are on the crystal's structure and ground state.", "In our tests on compounds of Rh, Ir, Pd, Pt or Au with oxygen or a halogen, the gap in r²SCAN+rVV10 was typically 30 to 50% narrower than HSE06's, which may itself be too wide.", "With spin–orbit coupling a gap in r²SCAN+rVV10 is usually too narrow, so it needn't be nearer the real one than the gap without."], "values": {"filled_shells": {"Cs 5p": {"electrons_per_atom": 6.0, "centre_eV": -6.34, "lower_mark_eV": -6.7, "upper_mark_eV": -5.4}, "Pt 5d": {"electrons_per_atom": 7.7, "centre_eV": -3.28, "lower_mark_eV": -6.1, "upper_mark_eV": -0.3}, "Br 4p": {"electrons_per_atom": 5.4, "centre_eV": -1.4, "lower_mark_eV": -4.4, "upper_mark_eV": -0.3}, "F 2p": {"electrons_per_atom": 5.6, "centre_eV": -3.5, "lower_mark_eV": -5.8, "upper_mark_eV": -1.3}}, "shares_within_0.3_eV_of_the_valence_band_top_percent": {"Br 4p": 62, "Pt 5d": 28, "F 2p": 7, "the rest": 2}, "shares_within_0.3_eV_of_the_conduction_band_bottom_percent": {"Pt 5d": 44, "Br 4p": 39, "F 2p": 11, "the rest": 6}, "shares_of_the_highest_filled_state_percent": {"Br 4p": 63, "Pt 5d": 27, "F 2p": 8, "the rest": 2}, "shares_of_the_lowest_empty_state_percent": {"Pt 5d": 46, "Br 4p": 38, "F 2p": 10, "the rest": 7}}, "structure": {"cell": {"a": 7.118, "c": 8.246}, "sites": [["Cs", "4d", 0, 0.5, 0.25], ["Pt", "2a", 0, 0, 0], ["Br", "4e", 0, 0, 0.2982], ["F", "8h", 0.1948, 0.1948, 0]], "relaxed_in": "r²SCAN+rVV10", "starting_structure": "a calculated one from the Alexandria database"}, "ground_state": {"method": "r²SCAN+rVV10", "program": "our DFT code", "energy_above_hull_meV_per_atom": 37, "magnetic_order": "none"}, "notes_on_the_results": {"notes": ["The highest energy at which Cs 5p holds most of the states is −5.93 eV, with no empty range between that and the next filled states."]}, "run_times": {"this_property": ["Our DFT code, r²SCAN+rVV10 single point with density of states (9 atoms, 5×5×5 k-mesh, 11×11×11 k-mesh for the density of states): 14 s on 16 vCPUs (Intel Xeon)."]}}